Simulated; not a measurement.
{"formula": "CeIn3", "space_group": "Pm-3m", "property": "relaxed structure and ground state", "method": {"name": "vdW-DF-cx", "program": "VASP 6.6.1", "in_general": "The crystal is relaxed with density functional theory in VASP, a plane-wave PAW code, using vdW-DF-cx, a nonlocal van der Waals functional, with spin. DFT starts from a learned potential's guess (PET-MAD or PET-OMat) where that lies near the starting structure, and from the starting structure too where the guess goes far. A few collinear magnetic orders are tried wherever a moment survives, and the relaxation keeps the starting symmetry unless such an order lowers it. All this is at 0 K, for perfectly ordered crystals, without zero-point energy, spin–orbit coupling or a Hubbard U. VASP gives the energies, forces and stresses, and our own optimiser moves the atoms and the cell, with the stress corrected for the finite cutoff.", "caveats": ["A partly filled f shell can have several states, which VASP didn't search, so this one may not be the lowest. We haven't tested this functional against measurements on such crystals."]}, "notes": ["Ce's 4f electrons are in the valence. Functionals often place such levels poorly, and we haven't tested vdW-DF-cx on them.", "A partly filled f shell can have several states, which VASP didn't search, so this one may not be the lowest. We haven't tested this functional against measurements on such crystals."], "structure": {"cell": {"a": 4.638}, "sites": [["Ce", "1a", 0, 0, 0], ["In", "3c", 0, 0.5, 0.5]], "relaxed_in": "vdW-DF-cx", "starting_structure": "a measured one from the Crystallography Open Database", "before_relaxation": {"space_group": "Pm-3m", "cell": {"a": 4.691}, "sites": [["Ce", "1a", 0, 0, 0], ["In", "3c", 0, 0.5, 0.5]]}}, "values": {"volume_Å3_per_atom": 24.94, "density_g_per_cm3": 8.07, "formation_energy_eV_per_atom": -0.428, "band_gap_eV": 0.0, "magnetic_order": "antiferromagnetic", "net_spin_moment_μB_per_formula_unit": 0.0, "largest_atomic_spin_moment_μB": 0.76}, "measured": ["Measured at an unlisted temperature: a = 4.691 Å (Moshopoulou et al., Acta Crystallographica B, 2006; COD 2100455). The relaxed volume is 3.4% smaller."], "notes_on_the_results": {"notes": ["Relaxed CeIn₃: space group Pm-3m, 4 atoms in the primitive cell, 24.94 Å³ per atom, 8.07 g/cm³", "Neighbours: Ce has 12 In at 3.28 Å [cuboctahedron]. In has 4 Ce at 3.28 Å and 8 In at 3.28 Å [cuboctahedron].", "Formation energy: −0.428 eV per atom, from fcc Ce (space group Fm-3m) and tetragonal In (space group I4/mmm).", "Magnetism: antiferromagnetic, with no net moment. Spins are opposed in 1/3 of the Ce–Ce pairs at 4.64 Å and in 2/3 at 6.56 Å. The spins form alternating (100) layers, 4.6 Å apart. The moments within atomic spheres, whose radii are about 0.4 of each atom's shortest bond and so grow with it, are Ce ±0.76 μB.", "This is the lowest state found from six collinear starts. On the structure relaxed from parallel spins, rougher runs with fewer k-points give the states these energies in meV per Ce, by the share of Ce–Ce pairs that are opposed: parallel, 0; this order (1/3 at 4.64 Å), +2.1; 2/3 at 4.64 Å, +5.3; 5/6 at 4.64 Å, +11.6; all at 4.64 Å, +15.0. With the full k-points, and relaxed only where that promised a gain, this state lies 11.1 meV per Ce below parallel spins. This order promised next to none, so its structure is the one to which the parallel start relaxed. The list leaves out the state without moments, which lies at +40.", "Band gap (vdW-DF-cx): none, so it is a metal. The density of states at the Fermi level, averaged over about 0.1 eV, is 1.48 per eV per atom."]}, "run_times": {"this_calculation": ["VASP, vdW-DF-cx single point, 7 runs: from 25 s (4 atoms, 256 k-points, light settings) to 4.5 min (8 atoms, 512 k-points, spin-polarised) on 16 vCPUs, summing to 11 min.", "VASP, vdW-DF-cx single point (16 atoms, 64 k-points, spin-polarised, light settings): 4.2 min on 32 vCPUs (Intel Xeon).", "The learned potential PET-OMat, finite-difference Hessian to precondition DFT's relaxation, 2 runs (4 atoms): 10 to 11 s each on 4 vCPUs (AMD EPYC).", "VASP, vdW-DF-cx relaxation, 2 runs (4 atoms, spin-polarised, 3 steps): 2.3 min (256 k-points) and 4.8 min (1,024 k-points) on 16 vCPUs.", "VASP, vdW-DF-cx single point with band energies (8 atoms, 512 k-points, bands at 65 k-points, spin-polarised): 7.9 min on 16 vCPUs (Intel Xeon).", "Together these used 9.1 vCPU-hours."]}}